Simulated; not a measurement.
{"material": "amorphous SiO₂/largely crystalline HfO₂ with an oxide layer of 75% U and 25% B", "family": "dipole layers between amorphous silica and largely crystalline hafnia", "design": {"dopant": "U", "codopant": "B", "share": 25}, "added_cations_1e14_per_cm2": {"B": 1.81, "U": 5.44}, "method": "Learned potentials made this structure. NEP89 quenched the two films, and PET-MAD relaxed them, and then, with every mass set to 25 u, melted the middle of the stack at 5000 K, held it at 3200 K for 4.5 ps, cooled it to 1400 K in 9 ps and then to 100 K, and relaxed it. r²SCAN at 500 eV (PAW, Γ point, dipole correction) then relaxed it for up to 12 steps, towards 0.12 eV/Å. Atoms tagged 0 stayed where the potentials put them, and those tagged 2 moved as one body. The undoped stacks' and crystalline oxides' values were calculated beforehand in the DFT code, with the same PAW files. A threshold shift is the vacuum step of a blank, which is the same stack with a layer of HfO₂, less this stack's.", "check_against_measurements": "This method missed its check: for six elements, differences between mean shifts were 0.32 V off, where 0.25 was allowed and predicting no change gives 0.44. That supports a large change's direction, and not its size. The other quantities are unchecked. No measured shift was compared for B. No measured shift was compared for U.", "limits": "There is no silicon channel, gate metal or fixed charge, and the layer was put at the interface by hand. The potentials have no explicit long-range electrostatics. PET-MAD's energies favour large dipoles more than r²SCAN's do, so it probably exaggerates differences between layers. The slab's free faces can set its gap. The melt's height is fixed by an assumed volume for each oxide, which the added thickness mostly repeats.", "note": "This is one small glass. Its step scatters from glass to glass by 0.6 to 1.2 V, depending on the layer, so only the mean of many is a prediction. A state's shares are as the DFT code divides it among the atoms, and another division would give other shares.", "zero_of_the_shifts": "The blank only adds HfO₂ to HfO₂, which should shift nothing, yet its vacuum step lies 0.26 ± 0.05 V from that of the stack with no layer, for an unknown cause. So the zero of these shifts is unsure by about that much, and those from the blank were mostly more negative than the measured ones.", "threshold_shift_of_all_cells_V": {"mean": -0.336, "standard_error": 0.064, "cells": 117, "mean_from_the_stack_with_no_layer": -0.076}, "r2SCAN": {"vacuum_step_hafnia_less_silica_eV": -1.522, "slab_gap_eV": 1.427, "highest_filled_state_shares": {"O": 0.95, "Si": 0.0, "Hf": 0.05, "B": 0.0, "U": 0.0}, "lowest_empty_state_shares": {"O": 0.09, "Si": 0.0, "Hf": 0.0, "B": 0.0, "U": 0.9}, "threshold_shift_V": 0.726, "largest_force_left_eV_per_angstrom": 1.875, "dopants": {"B": {"effective_coordination_number": 2.96, "oxygen_bond_angstrom": 1.365, "share_of_its_oxygens_on_Si": 0.67, "share_of_its_oxygens_on_Hf": 0.17}, "U": {"effective_coordination_number": 4.35, "oxygen_bond_angstrom": 1.999, "share_of_its_oxygens_on_Si": 0.28, "share_of_its_oxygens_on_Hf": 0.44}}, "Si_O_Si_bridges": 41, "oxygens_on_one_Si": 14, "O_O_bonds": 0}, "structure_from_the_learned_potentials": {"cell_angstrom": [10.5, 10.5, 30.0], "elements": "O Si O O Si O O O Si O O O Si Si O O Si O O Si Si Si O O O O O O O Si Si O O Si O Si Si O Si O O O O O O O Si O O Si O Si O Si O Si O O O Si O O O Si O O Si Si O O O O O O Hf O O Hf O Hf O Hf O O Hf O O O O O O Hf O O Hf Hf O O Hf O Hf O O O O O O Hf Hf Hf O Hf O Hf Hf O Hf O O O O Hf O O O Hf Hf O O Hf O O O Hf O O Hf O O O Hf O O O B O O U O U O B O O O U O U O O O O O O O O O O O O U U O", "tags": "11101001111001111000000001101101110011010000100011111010011010010000101122212222121121212211212111112211211111222112112211221221122212111222122111111111111111111111111111111", "positions_angstrom": [[0.434, 8.426, 12.353], [0.019, 9.844, 11.657], [5.993, 6.182, 9.124], [5.727, 4.44, 7.313], [4.55, 8.212, 11.459], [9.86, 3.636, 5.913], [4.069, 10.345, 7.652], [7.767, 8.02, 10.604], [0.512, 0.975, 15.941], [6.84, 3.752, 9.605], [5.549, 6.965, 11.877], [3.89, 1.062, 5.309], [5.192, 7.603, 6.097], [8.665, 1.725, 12.363], [0.909, 4.876, 10.195], [3.234, 5.743, 9.144], [1.622, 6.048, 9.299], [2.062, 2.992, 5.662], [9.553, 6.292, 6.071], [6.739, 4.906, 8.47], [4.602, 10.347, 6.106], [10.162, 10.208, 6.539], [0.714, 2.523, 7.849], [4.682, 3.587, 5.225], [3.867, 2.398, 7.568], [7.515, 7.864, 13.358], [1.521, 0.032, 11.609], [0.279, 1.008, 5.742], [8.718, 2.011, 8.997], [8.61, 8.727, 9.4], [3.622, 2.554, 5.948], [1.503, 7.388, 10.236], [2.027, 1.035, 15.394], [6.828, 8.047, 11.931], [6.201, 0.14, 6.274], [4.479, 6.776, 8.941], [1.716, 7.56, 11.848], [0.599, 1.768, 10.215], [4.22, 1.172, 8.594], [3.231, 1.171, 9.887], [7.399, 4.626, 5.337], [4.439, 8.884, 5.399], [8.222, 4.952, 7.784], [5.248, 6.187, 5.303], [5.816, 1.409, 9.12], [1.017, 6.368, 7.779], [5.783, 4.693, 5.72], [9.318, 7.638, 8.407], [4.671, 0.355, 14.448], [8.584, 4.835, 16.324], [5.724, 9.318, 11.792], [2.01, 1.421, 10.934], [9.461, 0.304, 12.422], [8.778, 4.847, 6.238], [0.891, 7.884, 18.094], [7.301, 9.563, 6.777], [8.658, 9.953, 5.998], [0.346, 1.976, 17.222], [3.129, 8.282, 12.193], [10.303, 7.266, 7.163], [7.513, 1.732, 11.224], [10.142, 0.188, 8.093], [4.367, 7.405, 7.468], [7.205, 2.166, 9.68], [7.586, 9.566, 8.379], [0.325, 8.695, 6.509], [10.347, 1.604, 8.86], [0.586, 2.57, 6.234], [6.864, 1.754, 17.277], [6.732, 8.081, 6.374], [9.758, 9.533, 10.246], [4.284, 8.072, 9.878], [8.787, 9.525, 22.76], [5.287, 6.802, 22.96], [1.788, 8.277, 24.346], [0.026, 0.183, 21.093], [3.529, 1.881, 24.769], [0.034, 0.44, 23.239], [5.28, 4.273, 22.763], [0.034, 5.689, 23.246], [8.581, 3.339, 15.729], [5.29, 8.276, 24.35], [5.761, 5.569, 14.296], [0.106, 2.934, 20.796], [7.035, 0.438, 23.247], [3.527, 4.169, 16.992], [7.033, 1.878, 24.774], [7.057, 8.187, 20.982], [0.037, 9.572, 24.713], [1.785, 6.802, 22.958], [8.636, 5.507, 19.314], [8.794, 4.04, 20.651], [1.784, 1.553, 22.954], [5.353, 3.083, 18.835], [8.781, 3.025, 24.35], [1.67, 9.435, 20.654], [0.06, 7.144, 14.774], [3.494, 5.349, 21.159], [0.037, 1.611, 19.234], [3.622, 2.833, 20.768], [1.782, 3.024, 24.347], [7.04, 9.572, 24.723], [5.354, 0.498, 19.31], [9.811, 2.93, 12.161], [3.537, 7.132, 24.769], [7.112, 0.198, 21.076], [6.926, 5.488, 21.143], [6.992, 6.786, 19.533], [3.486, 1.448, 19.289], [10.349, 6.693, 19.295], [0.034, 1.878, 24.77], [3.535, 5.689, 23.244], [8.786, 6.803, 22.959], [5.201, 4.228, 20.645], [1.842, 4.154, 20.596], [8.784, 1.555, 22.957], [7.192, 1.556, 19.301], [0.076, 8.15, 20.722], [3.539, 9.575, 24.721], [0.038, 7.13, 24.774], [2.142, 6.318, 16.566], [8.817, 9.33, 20.574], [5.292, 9.523, 22.764], [5.285, 1.551, 22.96], [2.655, 8.745, 14.99], [8.788, 8.276, 24.347], [7.034, 5.688, 23.248], [5.358, 3.043, 15.058], [3.176, 9.209, 17.432], [3.534, 0.439, 23.244], [7.025, 4.321, 24.724], [1.791, 9.524, 22.76], [8.835, 2.803, 19.026], [5.281, 3.026, 24.349], [8.844, 0.284, 19.15], [8.651, 7.954, 19.031], [5.452, 9.514, 20.634], [8.776, 4.275, 22.766], [7.039, 7.128, 24.775], [1.782, 4.273, 22.764], [1.095, 8.162, 16.112], [0.027, 4.32, 24.72], [3.53, 4.324, 24.721], [6.987, 2.969, 20.78], [9.715, 6.265, 14.264], [1.198, 4.086, 14.98], [9.877, 5.562, 13.086], [0.809, 4.294, 12.312], [9.986, 5.129, 17.116], [5.469, 3.126, 16.832], [7.985, 2.129, 13.777], [8.84, 2.346, 14.83], [0.078, 5.453, 21.07], [1.76, 0.312, 19.201], [6.848, 8.425, 16.025], [3.664, 7.121, 18.315], [1.622, 5.414, 18.938], [1.548, 4.358, 16.868], [7.116, 5.205, 16.903], [3.541, 10.446, 21.051], [0.177, 9.925, 16.23], [2.936, 7.876, 19.963], [5.427, 8.214, 19.048], [1.895, 2.872, 18.944], [8.588, 5.899, 15.031], [1.868, 6.04, 12.474], [4.663, 6.896, 16.748], [2.201, 2.722, 11.898], [3.986, 1.446, 17.27], [9.96, 1.586, 14.854], [6.44, 6.964, 15.109], [3.72, 10.268, 15.848], [5.207, 5.691, 19.163]]}, "structure_after_r2SCAN": {"cell_angstrom": [10.5, 10.5, 30.0], "elements": "O Si O O Si O O O Si O O O Si Si O O Si O O Si Si Si O O O O O O O Si Si O O Si O Si Si O Si O O O O O O O Si O O Si O Si O Si O Si O O O Si O O O Si O O Si Si O O O O O O Hf O O Hf O Hf O Hf O O Hf O O O O O O Hf O O Hf Hf O O Hf O Hf O O O O O O Hf Hf Hf O Hf O Hf Hf O Hf O O O O Hf O O O Hf Hf O O Hf O O O Hf O O Hf O O O Hf O O O B O O U O U O B O O O U O U O O O O O O O O O O O O U U O", "tags": "11101001111001111000000001101101110011010000100011111010011010010000101122212222121121212211212111112211211111222112112211221221122212111222122111111111111111111111111111111", "positions_angstrom": [[0.457, 8.433, 12.357], [0.026, 9.841, 11.649], [5.985, 6.169, 9.139], [5.727, 4.44, 7.313], [4.591, 8.231, 11.477], [9.86, 3.636, 5.913], [4.069, 10.345, 7.652], [7.774, 7.935, 10.55], [0.248, 0.8, 15.795], [6.842, 3.74, 9.592], [5.536, 6.963, 11.999], [3.89, 1.062, 5.309], [5.192, 7.603, 6.097], [8.632, 1.714, 12.283], [0.91, 4.914, 10.243], [3.228, 5.753, 9.15], [1.624, 6.077, 9.304], [2.062, 2.992, 5.662], [9.553, 6.292, 6.071], [6.739, 4.906, 8.47], [4.602, 10.347, 6.106], [10.162, 10.208, 6.539], [0.714, 2.523, 7.849], [4.682, 3.587, 5.225], [3.867, 2.398, 7.568], [7.625, 7.649, 13.276], [1.531, 0.039, 11.62], [0.279, 1.008, 5.742], [8.722, 2.034, 8.93], [8.606, 8.719, 9.39], [3.622, 2.554, 5.948], [1.526, 7.426, 10.229], [1.683, 0.866, 15.009], [6.893, 7.988, 11.904], [6.201, 0.14, 6.274], [4.479, 6.776, 8.941], [1.749, 7.579, 11.843], [0.571, 1.75, 10.231], [4.22, 1.172, 8.594], [3.218, 1.165, 9.88], [7.399, 4.626, 5.337], [4.439, 8.884, 5.399], [8.222, 4.952, 7.784], [5.248, 6.187, 5.303], [5.813, 1.404, 9.079], [1.017, 6.368, 7.779], [5.783, 4.693, 5.72], [9.318, 7.638, 8.407], [4.902, -0.897, 14.286], [8.362, 4.591, 16.116], [5.829, 9.281, 11.742], [2.002, 1.434, 10.929], [9.492, 0.331, 12.406], [8.778, 4.847, 6.238], [1.117, 7.713, 18.237], [7.301, 9.563, 6.777], [8.658, 9.953, 5.998], [0.295, 1.958, 16.943], [3.156, 8.351, 12.176], [10.303, 7.266, 7.163], [7.528, 1.65, 11.116], [10.142, 0.188, 8.093], [4.367, 7.405, 7.468], [7.208, 2.155, 9.608], [7.586, 9.566, 8.379], [0.325, 8.695, 6.509], [10.347, 1.604, 8.86], [0.586, 2.57, 6.234], [6.542, 1.307, 16.93], [6.732, 8.081, 6.374], [9.739, 9.521, 10.259], [4.331, 8.053, 9.905], [8.686, 9.187, 22.373], [5.187, 6.464, 22.572], [1.688, 7.939, 23.958], [-0.048, -0.149, 20.671], [3.429, 1.543, 24.382], [-0.066, 0.102, 22.852], [5.18, 3.935, 22.376], [-0.066, 5.351, 22.859], [8.019, 3.065, 15.676], [5.189, 7.938, 23.963], [5.67, 5.043, 14.234], [-0.013, 2.61, 20.446], [6.935, 0.1, 22.859], [3.264, 3.743, 16.4], [6.933, 1.54, 24.387], [6.924, 7.82, 20.479], [-0.063, 9.234, 24.325], [1.685, 6.464, 22.57], [8.687, 5.161, 18.98], [8.639, 3.677, 20.288], [1.684, 1.215, 22.566], [5.043, 2.831, 18.356], [8.681, 2.687, 23.963], [1.613, 9.03, 20.173], [-0.334, 7.117, 14.991], [3.374, 5.069, 20.744], [-0.064, 1.272, 18.958], [3.555, 2.542, 20.496], [1.681, 2.686, 23.959], [6.94, 9.234, 24.335], [5.211, 0.136, 18.984], [9.698, 2.97, 12.204], [3.436, 6.794, 24.382], [7.023, -0.158, 20.69], [6.863, 5.135, 20.69], [7.004, 6.403, 19.005], [3.379, 1.126, 19.069], [10.34, 6.389, 19.184], [-0.067, 1.54, 24.383], [3.435, 5.351, 22.857], [8.686, 6.465, 22.571], [5.086, 3.935, 20.264], [1.763, 3.814, 20.277], [8.684, 1.217, 22.57], [7.085, 1.124, 18.971], [-0.041, 7.815, 20.583], [3.439, 9.237, 24.334], [-0.062, 6.792, 24.386], [1.878, 6.018, 16.304], [8.698, 8.998, 20.232], [5.192, 9.185, 22.377], [5.185, 1.213, 22.573], [2.158, 8.746, 14.674], [8.688, 7.938, 23.96], [6.934, 5.35, 22.86], [4.768, 1.919, 14.779], [3.175, 8.654, 16.913], [3.434, 0.101, 22.856], [6.924, 3.983, 24.337], [1.691, 9.186, 22.372], [8.69, 2.411, 18.693], [5.181, 2.688, 23.962], [8.749, -0.076, 18.769], [8.708, 7.604, 18.675], [5.251, 9.069, 20.227], [8.675, 3.937, 22.379], [6.939, 6.79, 24.388], [1.681, 3.935, 22.376], [1.015, 8.003, 16.14], [-0.073, 3.982, 24.333], [3.43, 3.986, 24.334], [6.795, 2.621, 20.336], [9.552, 6.221, 14.212], [1.005, 3.913, 14.392], [9.927, 5.759, 12.98], [0.797, 4.342, 12.34], [9.889, 4.659, 16.738], [5.189, 2.586, 16.41], [7.734, 1.977, 13.623], [8.413, 2.074, 14.784], [0.016, 5.11, 20.768], [1.669, -0.004, 18.796], [6.872, 7.951, 15.802], [3.761, 6.942, 17.921], [1.396, 5.028, 18.596], [1.369, 4.057, 16.601], [7.082, 5.247, 16.858], [3.375, 10.248, 20.709], [0.172, 9.803, 16.419], [3.341, 7.87, 19.76], [5.518, 7.93, 18.426], [1.872, 2.559, 18.648], [8.446, 5.508, 14.747], [1.951, 6.08, 12.479], [4.58, 6.44, 16.297], [2.186, 2.717, 11.901], [3.713, 1.001, 16.946], [9.435, 1.211, 14.953], [6.307, 6.593, 14.825], [3.424, 10.189, 15.246], [5.087, 5.458, 18.801]]}, "run_times": ["melt and quench of 2 cells with the learned potential PET-MAD, 64 runs (173 atoms): 2,401 to 6,276 s each on 4 vCPUs (AMD EPYC, Intel Xeon).", "r²SCAN relaxation, 126 runs (173 atoms): 574 to 7,458 s each on 16 vCPUs (AMD EPYC, Intel Xeon).", "HSE06 single point, 4 runs (173 atoms): 693 to 2,666 s each on 16 vCPUs (AMD EPYC, Intel Xeon)."]}